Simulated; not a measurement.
{"formula": "W2MoSe6", "space_group": "P-6m2", "property": "Pockels effect", "method": {"name": "r²SCAN perturbation theory for χ⁽²⁾, the Raman tensors and the Born charges, and r²SCAN+rVV10 finite displacements for the vibrations at Γ, in a clamped cell at 0 K and at low optical frequency", "program": "The DFT code, with our own scripts for combining those by Veithen, Gonze and Ghosez's formula", "known_error": "In our tests on three crystals whose gaps in r²SCAN are under 1.5 eV, CdSe's r was 0.9 times the measured one, GaAs's 1.4 times, and CuCl's had the wrong sign."}, "notes": ["r is in Voigt's notation, with x along a and z along c. Symmetry gives the entries that aren't listed, and all change sign in the inverted crystal.", "Each largest value is over all polarisations of the light and directions of the field. The field's sense, which isn't given, is the one that makes r positive, and its parts' signs follow that.", "A field E changes the refractive index n by −n³rE/2.", "The values leave out spin–orbit coupling.", "The remaining notes are on the crystal's structure and ground state.", "The gap in r²SCAN+rVV10 is typically 20 to 30% too narrow, by our tests."], "caution": "The crystal's structure or ground state is in some doubt; see the notes after the results.", "structure": {"cell": {"a": 3.301, "c": 20.302}, "sites": [["W", "2g", 0, 0, 0.3232], ["Mo", "1c", "1/3", "2/3", 0], ["Se", "2g", 0, 0, 0.0817], ["Se", "2h", "1/3", "2/3", 0.2412], ["Se", "2h", "1/3", "2/3", 0.4052]], "relaxed_in": "r²SCAN+rVV10", "starting_structure": "a calculated one from the Alexandria database"}, "values": {"largest_r_pm_per_V": 0.27, "largest_n3r_pm_per_V": 14.8, "largest_n3r_over_the_permittivity_along_the_field_pm_per_V": 1.04, "of_the_largest_r": {"light_polarised": "along a", "field": "at θ = 90° from z and φ = 90° from x", "electrons_part_pm_per_V": 0.26, "ions_part_pm_per_V": 0.01, "clamped_permittivity_along_the_field": 14.7, "vibrations_that_give_most": [{"frequency_cm-1": 248, "part_pm_per_V": 0.06, "kinetic_energy": "54% on Se and 46% on W"}, {"frequency_cm-1": 287, "part_pm_per_V": -0.05, "kinetic_energy": "62% on Mo and 38% on Se"}]}, "of_the_largest_n3r_over_the_permittivity": {"light_polarised": "along a", "field": "at θ = 52° from z and φ = 90° from x", "refractive_index": 3.803, "r_pm_per_V": 0.21, "electrons_part_pm_per_V": 0.2, "ions_part_pm_per_V": 0.01, "clamped_permittivity_along_the_field": 11.3, "vibrations_that_give_most": [{"frequency_cm-1": 248, "part_pm_per_V": 0.05, "kinetic_energy": "54% on Se and 46% on W"}, {"frequency_cm-1": 287, "part_pm_per_V": -0.04, "kinetic_energy": "62% on Mo and 38% on Se"}]}, "r_pm_per_V": {"r22": 0.27}, "electrons_parts_pm_per_V": {"r22": 0.26}, "ions_parts_pm_per_V": {"r22": 0.01}, "refractive_indices_for_light_polarised": {"across c": 3.803, "along c": 2.368}}, "ground_state": {"method": "r²SCAN+rVV10", "program": "dft", "energy_above_hull_meV_per_atom": 11, "magnetic_order": "none"}, "notes_on_the_results": {"notes": ["The electrons' response keeps r²SCAN's own gap, which is about 1.3 eV on its k-mesh, though a mesh can miss the band edges. The cell is clamped, as above its acoustic resonances, so the part that a piezoelectric strain adds is left out.", "The product n³r is largest for about the same light and field as r.", "The remaining notes are on the crystal's structure and ground state.", "In a separate calculation of its elastic constants at 0 K, a strain lowered the structure's energy, so it came out mechanically unstable. These values are for it undistorted.", "The crystal lies 11 meV per atom above another structure of this formula, one from our own calculations in space group Cmcm."]}, "run_times": {"this_property": ["r²SCAN DFPT Raman tensors and χ⁽²⁾ with their ground state (9 atoms, 98 k-points, 588-point k-mesh for the density and further k-points of its own for the field's response): 2.2 min on 16 vCPUs (AMD EPYC).", "r²SCAN+rVV10 finite-difference Γ-point phonons with their ground state (9 atoms, 200 k-points): 59 s on 16 vCPUs (AMD EPYC).", "r²SCAN DFPT permittivity and Born charges with their ground state (9 atoms, 200 k-points, further k-points of its own for the field's response): 32 s on 16 vCPUs (AMD EPYC).", "Together these used 60 vCPU-minutes."]}}